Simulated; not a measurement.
{"formula": "Ba3Si6O9N4", "space_group": "P3", "property": "Raman spectrum", "method": {"name": "harmonic modes at Γ, from force constants, Born charges and Raman tensors by perturbation theory in r²SCAN, with Placzek's formula for a powder's areas at 532 nm and 300 K, off resonance", "program": "The DFT code, with our own scripts for the modes, their symmetries and their areas", "known_error": "In our tests on 40 insulators, half of 110 measured Raman lines were met within 1.4%, and nine in ten within 7%; the line of largest area was the one that is measured strongest in 8 of 10 crystals (whose spectra we took from memory), and no efficiency was set against a measured one."}, "notes": ["Strongest means of largest area. Widths aren't calculated, and a narrow line may stand taller.", "Only a few kinds of bond are examined in naming a mode's motion, so it may also stretch others.", "The remaining notes are on the crystal's structure and ground state.", "The gap in r²SCAN is typically 20 to 30% too narrow, by our tests."], "caution": "Some of these results are doubtful; see the notes after them.", "values": {"lines_allowed_by_symmetry": 42, "strongest_line_cm-1": 290, "strongest_line_percent_of_area": 11, "strongest_line_efficiency_1e-9_per_cm_per_sr": 17, "total_efficiency_1e-9_per_cm_per_sr": 150, "lines": [{"frequency_cm-1": 68, "symmetry": "A", "area_percent_of_strongest": 4, "kinetic_energy_and_motion": "Ba 95%"}, {"frequency_cm-1": 88, "symmetry": "E", "area_percent_of_strongest": 14, "kinetic_energy_and_motion": "Ba 40%, O 22%, Si 22%"}, {"frequency_cm-1": 91, "symmetry": "A", "area_percent_of_strongest": 22, "kinetic_energy_and_motion": "Ba 97%"}, {"frequency_cm-1": 106, "symmetry": "E", "area_percent_of_strongest": 13, "kinetic_energy_and_motion": "Ba 91%"}, {"frequency_cm-1": 118, "symmetry": "E", "area_percent_of_strongest": 2, "kinetic_energy_and_motion": "Ba 87%"}, {"frequency_cm-1": 136, "symmetry": "A", "area_percent_of_strongest": 5, "kinetic_energy_and_motion": "Ba 46%, O 30%, Si 16%"}, {"frequency_cm-1": 142, "symmetry": "E", "area_percent_of_strongest": 30, "kinetic_energy_and_motion": "O 72%"}, {"frequency_cm-1": 171, "symmetry": "A", "area_percent_of_strongest": 23, "kinetic_energy_and_motion": "O 73%"}, {"frequency_cm-1": 171, "symmetry": "E", "area_percent_of_strongest": 21, "kinetic_energy_and_motion": "O 49%, N 25%"}, {"frequency_cm-1": 214, "symmetry": "A", "area_percent_of_strongest": 16, "kinetic_energy_and_motion": "O 64%, N 18%, Si 16%"}, {"frequency_cm-1": 251, "symmetry": "E", "area_percent_of_strongest": 88, "kinetic_energy_and_motion": "O 67%, Si 26%"}, {"frequency_cm-1": 256, "symmetry": "A", "area_percent_of_strongest": 19, "kinetic_energy_and_motion": "O 56%, Si 24%, N 20%"}, {"frequency_cm-1": 290, "symmetry": "E", "area_percent_of_strongest": 100, "kinetic_energy_and_motion": "O 80%"}, {"frequency_cm-1": 305, "symmetry": "A", "area_percent_of_strongest": 29, "kinetic_energy_and_motion": "O 60%, Si 35%"}, {"frequency_cm-1": 315, "symmetry": "E", "area_percent_of_strongest": 26, "kinetic_energy_and_motion": "O 82%"}, {"frequency_cm-1": 315, "symmetry": "A", "area_percent_of_strongest": 8, "kinetic_energy_and_motion": "O 79%"}, {"frequency_cm-1": 346, "symmetry": "E", "area_percent_of_strongest": 23, "kinetic_energy_and_motion": "O 65%, Si 30%"}, {"frequency_cm-1": 366, "symmetry": "E", "area_percent_of_strongest": 14, "kinetic_energy_and_motion": "O 51%, Si 40%"}, {"frequency_cm-1": 369, "symmetry": "A", "area_percent_of_strongest": 35, "kinetic_energy_and_motion": "O 77%, Si 21%"}, {"frequency_cm-1": 393, "symmetry": "A", "area_percent_of_strongest": 80, "kinetic_energy_and_motion": "O 65%, Si 21%"}, {"frequency_cm-1": 396, "symmetry": "E", "area_percent_of_strongest": 2, "kinetic_energy_and_motion": "Si 35%, O 33%, N 32%"}, {"frequency_cm-1": 429, "symmetry": "A", "area_percent_of_strongest": 8, "kinetic_energy_and_motion": "Si 55%, O 38%"}, {"frequency_cm-1": 434, "symmetry": "E", "area_percent_of_strongest": 21, "kinetic_energy_and_motion": "O 56%, Si 37%"}, {"frequency_cm-1": 471, "symmetry": "A", "area_percent_of_strongest": 56, "kinetic_energy_and_motion": "Si 47%, O 43%"}, {"frequency_cm-1": 482, "symmetry": "E", "area_percent_of_strongest": 2, "kinetic_energy_and_motion": "O 39%, Si 37%, N 24%"}, {"frequency_cm-1": 519, "symmetry": "A", "area_percent_of_strongest": 60, "kinetic_energy_and_motion": "N 52%, Si 25%, O 23%"}, {"frequency_cm-1": 556, "symmetry": "A", "area_percent_of_strongest": 10, "kinetic_energy_and_motion": "N 54%, Si 24%, O 22%"}, {"frequency_cm-1": 632, "symmetry": "E", "area_percent_of_strongest": 9, "kinetic_energy_and_motion": "Si 72%, O 19%"}, {"frequency_cm-1": 639, "symmetry": "A", "area_percent_of_strongest": "<1", "kinetic_energy_and_motion": "Si 66%, O 20%"}, {"frequency_cm-1": 686, "symmetry": "E", "area_percent_of_strongest": "<1", "kinetic_energy_and_motion": "Si 54%, O 37%"}, {"frequency_cm-1": 756, "symmetry": "A", "area_percent_of_strongest": 13, "kinetic_energy_and_motion": "Si 66%, O 25%"}, {"frequency_cm-1": 878, "symmetry": "E", "area_percent_of_strongest": 5, "kinetic_energy_and_motion": "N 63%, Si 24%"}, {"frequency_cm-1": 892, "symmetry": "E", "area_percent_of_strongest": 4, "kinetic_energy_and_motion": "N 76%, Si 20%"}, {"frequency_cm-1": 894, "symmetry": "A", "area_percent_of_strongest": "<1", "kinetic_energy_and_motion": "N 75%, Si 19%"}, {"frequency_cm-1": 954, "symmetry": "A", "area_percent_of_strongest": 2, "kinetic_energy_and_motion": "O 62%, Si 27%; stretches Si–O"}, {"frequency_cm-1": 959, "symmetry": "E", "area_percent_of_strongest": 2, "kinetic_energy_and_motion": "O 57%, Si 36%; stretches Si–O"}, {"frequency_cm-1": 963, "symmetry": "A", "area_percent_of_strongest": "<1", "kinetic_energy_and_motion": "O 48%, Si 30%, N 22%; stretches Si–O"}, {"frequency_cm-1": 965, "symmetry": "E", "area_percent_of_strongest": 6, "kinetic_energy_and_motion": "N 45%, O 32%, Si 23%"}, {"frequency_cm-1": 981, "symmetry": "E", "area_percent_of_strongest": 3, "kinetic_energy_and_motion": "O 36%, Si 34%, N 30%; stretches Si–O"}, {"frequency_cm-1": 1010, "symmetry": "A", "area_percent_of_strongest": 1, "kinetic_energy_and_motion": "N 48%, O 29%, Si 23%; stretches Si–O"}, {"frequency_cm-1": 1011, "symmetry": "E", "area_percent_of_strongest": 4, "kinetic_energy_and_motion": "O 59%, Si 22%, N 19%; stretches Si–O"}, {"frequency_cm-1": 1045, "symmetry": "A", "area_percent_of_strongest": 96, "kinetic_energy_and_motion": "O 57%, Si 42%; stretches Si–O"}], "optical_modes_by_where_symmetry_allows_them": {"Raman and infrared": "21A + 21E"}, "mean_electronic_permittivity": 3.12}, "structure": {"cell": {"a": 7.256, "c": 6.796}, "sites": [["Ba", "1a", 0, 0, 0], ["Ba", "1b", "1/3", "2/3", 0.1277], ["Ba", "1c", "2/3", "1/3", 0.1891], ["Si", "3d", 0.0403, 0.7868, 0.4843], ["Si", "3d", 0.451, 0.0738, 0.6962], ["O", "3d", 0.0097, 0.7205, 0.257], ["O", "3d", 0.1188, 0.4107, 0.5447], ["O", "3d", 0.3924, 0.016, 0.9226], ["N", "1a", 0, 0, 0.5333], ["N", "3d", 0.4251, 0.2942, 0.6319]], "relaxed_in": "r²SCAN", "starting_structure": "a calculated one from the Materials Project"}, "ground_state": {"method": "r²SCAN", "program": "dft", "energy_above_hull_meV_per_atom": 0, "magnetic_order": "none"}, "notes_on_the_results": {"notes": ["The line at 1045 cm⁻¹ is 96% as strong as the strongest, so a small error could make them change places.", "For the three strongest lines, the sites with at least 15% of the kinetic energy are: O3 (43%) and O1 (35%) in the E line at 290 cm⁻¹; O3 (32%), Si2 (26%), O1 (25%) and Si1 (16%) in the A line at 1045 cm⁻¹; O1 (38%), O2 (19%) and Si1 (16%) in the E line at 251 cm⁻¹. An element's sites are numbered in the structure's order.", "Polar modes are given at their transverse frequencies, with only the Raman area that is scattered within about 15 cm⁻¹ of those. Their longitudinal and oblique waves scatter at other frequencies, up to 1105 cm⁻¹, and are left out of the lines, the total and the shares.", "A separate calculation of its harmonic spectrum, by frozen waves, found no imaginary mode at its own wavevectors."]}, "run_times": {"this_property": ["r²SCAN DFPT Γ-point phonons, permittivity and Born charges with their ground state (22 atoms, 4×4×4 k-mesh, further k-points of its own for the field's response): 48 s on 16 vCPUs (AMD EPYC).", "r²SCAN DFPT Raman tensors and χ⁽²⁾ with their ground state (22 atoms, 3×3×3 k-mesh, further k-points of its own for the field's response): 44 s on 16 vCPUs (AMD EPYC).", "Together these used 25 vCPU-minutes."]}}